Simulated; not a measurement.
{"formula": "BaSrNi4Sn2", "space_group": "P-6m2", "property": "orbital make-up of the electronic states", "method": {"name": "r²SCAN, with Löwdin's projections of the states", "program": "our DFT code", "known_error": "In our tests on 61 crystals, our DFT code and VASP agreed within 0.05 eV on a centre and 1 point on a share nine times in ten, but another choice of orbitals often changes a share by 10 to 60% of itself, and typically moves a centre by 0.1 eV, or by 0.3 for an early metal's d and 0.7 for a metal's p."}, "notes": ["Our DFT code projects the states on free atoms' orbitals, made orthogonal by Löwdin's method, and our own script averages over energy, so counts and shares are approximate.", "A shell's centre is the mean energy of the middle 80% of its filled states, over all its element's atoms, and its marks are the means around their 10% and 90% points. Its count includes its share of the bonds, so a formally empty shell has one too.", "Energies are from the Fermi level, and states are counted down to −12 eV, or −17 for Ba 5p, Sn 5s and Sn 5p. A shell may have gaps between its marks, so its centre is a mean and needn't be a level. Weight in a distant band can pull a mark far out, and the centre too.", "Densities of states are of both spins, and are converged to about 5%, except beside narrow peaks and in dips. Those at the Fermi level are averaged over about 0.1 eV, so beside a steep edge they take in its tail.", "The rest of the states lies in shells that aren't named, such as most elements' outer s, or in no orbital, as between the atoms. Most metals' empty p shells aren't projected on, so their neighbours' counts and shares take in part of that weight.", "The empty d shells of Ba and Sr are projected on for the shares, and not for the counts.", "The d shells of Ba and Sr are wide enough to take in part of the neighbours' states, so their weight at the Fermi level can be too high.", "These states are calculated without spin–orbit coupling, which would split Ba 5p and Sn 5p."], "values": {"filled_shells": {"Ba 5p": {"electrons_per_atom": 6.0, "centre_eV": -13.95, "lower_mark_eV": -14.2, "upper_mark_eV": -13.7}, "Ni 3d": {"electrons_per_atom": 9.0, "centre_eV": -1.61, "lower_mark_eV": -2.8, "upper_mark_eV": -0.7}, "Sn 5s": {"electrons_per_atom": 1.5, "centre_eV": -8.14, "lower_mark_eV": -9.1, "upper_mark_eV": -4.7}, "Sn 5p": {"electrons_per_atom": 3.5, "centre_eV": -3.02, "lower_mark_eV": -5.0, "upper_mark_eV": -0.7}}, "states_at_the_fermi_level_per_eV_per_atom": 0.66, "mean_states_per_eV_per_atom_in_ranges_from_the_fermi_level": {"−1.5 to 0 eV": 1.53, "−0.3 to 0 eV": 0.65, "0 to 0.3 eV": 0.71, "0 to 1.5 eV": 0.58}, "shares_at_the_fermi_level_percent": {"Ni 3d": 54, "Sn 5p": 20, "Ba 5d": 9, "Sr 4d": 5, "Sn 5s": 1, "the rest": 11}, "states_at_the_fermi_level_per_eV_per_atom_of_its_element": {"Ba 5d": 0.45, "Sr 4d": 0.28, "Ni 3d": 0.72, "Sn 5s": 0.025, "Sn 5p": 0.53}}, "structure": {"cell": {"a": 4.366, "c": 10.86}, "sites": [["Ba", "1a", 0, 0, 0], ["Sr", "1d", "1/3", "2/3", 0.5], ["Ni", "2g", 0, 0, 0.286], ["Ni", "2h", "1/3", "2/3", 0.2283], ["Sn", "2i", "2/3", "1/3", 0.259]], "relaxed_in": "r²SCAN", "starting_structure": "a calculated one from the Open Quantum Materials Database"}, "ground_state": {"method": "r²SCAN", "program": "our DFT code", "energy_above_hull_meV_per_atom": 102, "magnetic_order": "none"}, "notes_on_the_results": {"notes": ["Within 1.5 eV of the Fermi level the density of states, per eV and atom and averaged over about 0.1 eV, is highest (3.53) at −0.95 eV. It stays above half of that from −1.33 to −0.78 eV. Within 1.5 eV of the Fermi level it is lowest (0.34) at the upper end of that range."]}, "run_times": {"this_property": ["Our DFT code, r²SCAN single point with density of states, 2 runs (8 atoms, 324 k-points, 1,734-point k-mesh for the density of states): 77 s to 2.5 min each on 4 vCPUs.", "Of these, the runs added for the analysis of the shells (methods run: r²SCAN) used 5.1 vCPU-minutes.", "Of these, the runs added for the analysis of the Fermi level (methods run: r²SCAN) used 10 vCPU-minutes.", "A calculation may also rest on runs that weren't added for it."]}}